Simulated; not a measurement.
{"material": "amorphous Ti₀.₈Hf₀.₂O₁.₄₅N₀.₃₆ on GaN", "family": "amorphous insulators on GaN and silicon carbide", "design": {"channel": "GaN", "host": "Ti", "guest": "Hf", "share": 0.2, "nitrogen": 0.2}, "what": "one cell of amorphous Ti₀.₈Hf₀.₂O₁.₄₅N₀.₃₆", "formula": "Hf8Ti31N14O57", "method": "Quenched from the melt with the learned potential PET-MAD, which also gave the vibrations, and relaxed with its cell in r²SCAN (our DFT code). The gap with vibrations is from one snapshot, so its difference from the gap at rest is noisy. A gap is at Γ. It passes over one filled level for every 20 anions, and up to as many empty ones that are spread over fewer than ten atoms. The optical permittivity is from r²SCAN in VASP.", "check_against_measurements": {"summary": "Barriers for holes were compared with 18 photoemission values from three groups, mostly of simple oxides on GaN. A change of insulator within one group's values was 0.63 eV off, against 1.03 eV for predicting no change, but among the metal oxides alone it was hardly better than predicting no change. Barriers for electrons failed the same check (1.6 eV off, no better than no change), and oxynitrides, the interface's own dipole and the other properties are unchecked.", "properties": {"barrier for holes": {"bar": "missed, with an error in a change of 0.63 eV, where 0.5 was allowed and predicting no change gives 1.03", "least_change_taken_as_resolved": "0.65 eV"}}, "failed": {"barrier for electrons": "an error in a change of 1.63 eV, against a bar of 0.50 and 1.60 for predicting no change"}}, "known_limit": "Against 12 measured cases on GaN and SiC, ten of this method's conduction edges were within about 0.8 eV, as often high as low. MgO's was about 3 eV too low, and that of an oxide of Al and Ti 1.5 eV too high. So a change in the barrier for electrons between insulators was no better than predicting none.", "caveats": ["By our own rule, a cell is partly crystallised if its cations' strongest Bragg peak is over half a perfect crystal's. Glassy ones have 0.15 to 0.4 of it, and some lie between.", "The hybrid's gaps of these glasses can miss those of real films by about 2 eV either way. Silica's is 9.9 eV against a measured 8.9 (Afanas'ev and Stesmans, 2000), and MgO's barriers on GaN are 2.3 eV for holes and 0.1 for electrons, against a measured 1.2 and 2.8 (Supardan and colleagues, 2019)."], "quench_ps": 14.7, "partly_crystallised": false, "gap_ev": {"r2scan": 2.573, "hse06": 3.54, "dielectric_dependent_pbe0": 3.617, "dielectric_dependent_pbe0_with_vibrations": 3.592}, "cations": {"Hf": {"anions_around": 6.75, "median_bond_angstrom": 2.124}, "Ti": {"anions_around": 5.613, "median_bond_angstrom": 1.963}}, "largest_force_left_ev_angstrom": 0.019, "structure_from_learned_potential": {"lattice_angstrom": [[11.046, 0.0, 0.0], [0.0, 11.046, 0.0], [0.0, 0.0, 11.046]], "sites_fractional": [["Ti", 0.7661, 0.8124, 0.1178], ["O", 0.1392, 0.028, 0.3166], ["O", 0.5148, 0.2835, 0.7466], ["Ti", 0.5576, 0.6088, 0.9691], ["Ti", 0.6491, 0.0961, 0.0134], ["Ti", 0.0816, 0.8318, 0.9523], ["O", 0.6613, 0.0616, 0.3544], ["Ti", 0.2104, 0.644, 0.4882], ["Ti", 0.3868, 0.2594, 0.3295], ["O", 0.3803, 0.3044, 0.4903], ["Hf", 0.5535, 0.6722, 0.6931], ["O", 0.2494, 0.6335, 0.2037], ["O", 0.6961, 0.2063, 0.1473], ["Ti", 0.99, 0.8935, 0.7117], ["Ti", 0.5325, 0.9918, 0.2822], ["Ti", 0.2503, 0.5146, 0.7317], ["O", 0.8009, 0.4482, 0.4584], ["O", 0.2835, 0.9691, 0.5145], ["Ti", 0.7528, 0.9088, 0.8241], ["O", 0.4222, 0.5349, 0.6743], ["O", 0.8543, 0.674, 0.1786], ["O", 0.0735, 0.0238, 0.6265], ["N", 0.8812, 0.5246, 0.9262], ["Ti", 0.3628, 0.3555, 0.0346], ["O", 0.2315, 0.6864, 0.6506], ["O", 0.7575, 0.8637, 0.486], ["Hf", 0.9144, 0.529, 0.3199], ["O", 0.7469, 0.3289, 0.8135], ["O", 0.6461, 0.8338, 0.2265], ["N", 0.1282, 0.2188, 0.5201], ["O", 0.6817, 0.911, 0.9903], ["O", 0.5068, 0.8607, 0.4153], ["N", 0.7124, 0.6766, 0.0008], ["O", 0.5687, 0.6188, 0.3124], ["Ti", 0.4575, 0.9536, 0.566], ["Ti", 0.8112, 0.7106, 0.5773], ["O", 0.0593, 0.5712, 0.4271], ["O", 0.6297, 0.5533, 0.8154], ["N", 0.6319, 0.6512, 0.5293], ["O", 0.2336, 0.2815, 0.2664], ["Ti", 0.2737, 0.9508, 0.3463], ["O", 0.8377, 0.5738, 0.6817], ["O", 0.7475, 0.4605, 0.2411], ["N", 0.7134, 0.7748, 0.7274], ["Ti", 0.8017, 0.5405, 0.0803], ["Ti", 0.8073, 0.6588, 0.8445], ["O", 0.9633, 0.7786, 0.6004], ["O", 0.3826, 0.875, 0.2177], ["O", 0.4023, 0.9677, 0.8833], ["O", 0.6003, 0.0155, 0.5975], ["Hf", 0.7516, 0.041, 0.5079], ["O", 0.6064, 0.4137, 0.573], ["O", 0.7925, 0.2075, 0.6181], ["Hf", 0.4414, 0.8653, 0.0328], ["N", 0.2628, 0.8108, 0.9982], ["O", 0.8339, 0.121, 0.9717], ["Ti", 0.4401, 0.3732, 0.6268], ["N", 0.5307, 0.2288, 0.9717], ["O", 0.0095, 0.1836, 0.188], ["N", 0.4036, 0.0887, 0.3385], ["O", 0.4915, 0.7418, 0.8799], ["N", 0.653, 0.0801, 0.8369], ["O", 0.2265, 0.4471, 0.0629], ["Ti", 0.0343, 0.4899, 0.9761], ["N", 0.0184, 0.3494, 0.3432], ["O", 0.3507, 0.5879, 0.4298], ["O", 0.4379, 0.821, 0.6647], ["O", 0.2196, 0.1354, 0.7737], ["O", 0.4514, 0.6749, 0.0935], ["Ti", 0.0884, 0.3421, 0.1753], ["Ti", 0.1395, 0.2764, 0.8487], ["Ti", 0.2242, 0.1016, 0.6087], ["Ti", 0.0498, 0.1695, 0.3615], ["N", 0.978, 0.4739, 0.1431], ["O", 0.2871, 0.2322, 0.9536], ["Hf", 0.4067, 0.1421, 0.832], ["Ti", 0.2525, 0.6444, 0.0427], ["O", 0.4476, 0.3353, 0.1764], ["Hf", 0.303, 0.7909, 0.8002], ["O", 0.5718, 0.3505, 0.3482], ["Ti", 0.9452, 0.0658, 0.0849], ["O", 0.396, 0.0916, 0.6523], ["O", 0.2982, 0.3508, 0.7367], ["O", 0.6515, 0.4484, 0.0386], ["Hf", 0.3926, 0.6951, 0.2888], ["Ti", 0.7935, 0.1572, 0.8024], ["O", 0.1128, 0.4462, 0.8185], ["Ti", 0.9737, 0.1708, 0.6179], ["O", 0.8667, 0.9419, 0.155], ["N", 0.8535, 0.0083, 0.7116], ["O", 0.0868, 0.6555, 0.9999], ["O", 0.8162, 0.6696, 0.4026], ["O", 0.2025, 0.4793, 0.5704], ["O", 0.524, 0.0203, 0.1111], ["O", 0.451, 0.4595, 0.9391], ["Ti", 0.6569, 0.7526, 0.3913], ["O", 0.9621, 0.3595, 0.6056], ["O", 0.9948, 0.2086, 0.7806], ["O", 0.0603, 0.3059, 0.9932], ["Ti", 0.0799, 0.3937, 0.4976], ["Ti", 0.6419, 0.4896, 0.4145], ["Hf", 0.7814, 0.3997, 0.6391], ["N", 0.1349, 0.8643, 0.8006], ["O", 0.0652, 0.9862, 0.0157], ["O", 0.2855, 0.6174, 0.8637], ["Ti", 0.5903, 0.3551, 0.8852], ["O", 0.2444, 0.7839, 0.3873], ["N", 0.9023, 0.8146, 0.872], ["O", 0.9209, 0.1109, 0.4464], ["Ti", 0.6276, 0.344, 0.1829]]}, "structure_after_r2scan": {"lattice_angstrom": [[11.068, -0.076, 0.092], [-0.076, 10.794, -0.004], [0.092, -0.004, 11.274]], "sites_fractional": [["Ti", 0.7686, 0.8145, 0.117], ["O", 0.1433, 0.0257, 0.316], ["O", 0.5132, 0.2842, 0.7498], ["Ti", 0.5571, 0.6096, 0.9721], ["Ti", 0.6506, 0.0951, 0.0103], ["Ti", 0.0831, 0.8362, 0.9537], ["O", 0.6644, 0.069, 0.3525], ["Ti", 0.2083, 0.645, 0.4924], ["Ti", 0.3852, 0.2655, 0.3315], ["O", 0.375, 0.2966, 0.4942], ["Hf", 0.555, 0.6738, 0.6965], ["O", 0.2464, 0.6326, 0.2019], ["O", 0.6921, 0.2058, 0.1442], ["Ti", 0.9933, 0.8899, 0.7137], ["Ti", 0.5379, 0.9945, 0.2794], ["Ti", 0.2505, 0.5172, 0.7322], ["O", 0.7965, 0.4426, 0.4538], ["O", 0.2911, 0.9779, 0.5112], ["Ti", 0.7572, 0.9087, 0.8248], ["O", 0.4216, 0.5328, 0.6734], ["O", 0.8535, 0.6751, 0.1775], ["O", 0.0788, 0.0225, 0.6261], ["N", 0.8795, 0.5208, 0.9287], ["Ti", 0.3647, 0.3494, 0.0359], ["O", 0.2363, 0.6894, 0.6531], ["O", 0.7578, 0.8657, 0.4902], ["Hf", 0.9144, 0.5271, 0.3183], ["O", 0.7443, 0.3319, 0.8061], ["O", 0.6556, 0.838, 0.2321], ["N", 0.1281, 0.2207, 0.518], ["O", 0.6872, 0.9139, 0.9927], ["O", 0.5094, 0.8661, 0.4162], ["N", 0.7135, 0.6768, 0.0014], ["O", 0.5659, 0.6198, 0.3181], ["Ti", 0.4608, 0.9565, 0.568], ["Ti", 0.8119, 0.7105, 0.574], ["O", 0.0584, 0.575, 0.4266], ["O", 0.6283, 0.5536, 0.8192], ["N", 0.6299, 0.6511, 0.5322], ["O", 0.2305, 0.2818, 0.2708], ["Ti", 0.2795, 0.9539, 0.3463], ["O", 0.8332, 0.5715, 0.6797], ["O", 0.7476, 0.4584, 0.2392], ["N", 0.7141, 0.775, 0.7281], ["Ti", 0.8005, 0.5403, 0.0815], ["Ti", 0.8051, 0.6519, 0.8424], ["O", 0.9641, 0.7763, 0.6013], ["O", 0.3856, 0.8735, 0.221], ["O", 0.4014, 0.9657, 0.8849], ["O", 0.6018, 0.0251, 0.595], ["Hf", 0.7509, 0.0473, 0.5007], ["O", 0.6034, 0.4076, 0.5703], ["O", 0.7941, 0.2024, 0.6183], ["Hf", 0.4388, 0.865, 0.0354], ["N", 0.2596, 0.8125, 0.0021], ["O", 0.8323, 0.1312, 0.9697], ["Ti", 0.4373, 0.3674, 0.628], ["N", 0.5236, 0.2276, 0.9705], ["O", 0.0121, 0.1801, 0.192], ["N", 0.4078, 0.0936, 0.3295], ["O", 0.4908, 0.7424, 0.8843], ["N", 0.6582, 0.0793, 0.8378], ["O", 0.2251, 0.4415, 0.0648], ["Ti", 0.0303, 0.4834, 0.9762], ["N", 0.0179, 0.351, 0.3417], ["O", 0.3396, 0.5777, 0.4253], ["O", 0.442, 0.8232, 0.6687], ["O", 0.218, 0.1295, 0.7738], ["O", 0.4528, 0.6757, 0.0962], ["Ti", 0.0906, 0.3415, 0.1746], ["Ti", 0.1386, 0.2705, 0.8498], ["Ti", 0.2278, 0.1065, 0.6078], ["Ti", 0.0547, 0.1686, 0.3616], ["N", 0.9767, 0.4701, 0.1422], ["O", 0.2836, 0.2288, 0.9526], ["Hf", 0.4022, 0.1421, 0.8331], ["Ti", 0.2462, 0.6413, 0.0439], ["O", 0.4456, 0.3367, 0.1764], ["Hf", 0.3062, 0.7949, 0.8037], ["O", 0.5628, 0.3526, 0.3471], ["Ti", 0.9494, 0.0773, 0.0751], ["O", 0.3963, 0.0919, 0.6564], ["O", 0.2951, 0.3455, 0.7326], ["O", 0.6488, 0.4479, 0.0407], ["Hf", 0.3881, 0.6901, 0.2889], ["Ti", 0.7979, 0.1599, 0.8026], ["O", 0.1157, 0.4436, 0.8245], ["Ti", 0.9761, 0.1681, 0.6165], ["O", 0.8768, 0.9445, 0.1426], ["N", 0.861, 0.008, 0.7175], ["O", 0.0848, 0.6538, 0.9999], ["O", 0.8139, 0.6686, 0.4025], ["O", 0.1932, 0.482, 0.5783], ["O", 0.5259, 0.0185, 0.1109], ["O", 0.4492, 0.4583, 0.9399], ["Ti", 0.6544, 0.7554, 0.3951], ["O", 0.9586, 0.36, 0.5995], ["O", 0.996, 0.2129, 0.7751], ["O", 0.0567, 0.2964, 0.9946], ["Ti", 0.0784, 0.3958, 0.4953], ["Ti", 0.6391, 0.4891, 0.4174], ["Hf", 0.7781, 0.3956, 0.6322], ["N", 0.1362, 0.8616, 0.8041], ["O", 0.0672, 0.0018, 0.9988], ["O", 0.2841, 0.6181, 0.8642], ["Ti", 0.5893, 0.355, 0.8834], ["O", 0.2494, 0.7839, 0.3914], ["N", 0.9025, 0.8087, 0.8689], ["O", 0.926, 0.1076, 0.4495], ["Ti", 0.6251, 0.3454, 0.1834]]}, "run_times": ["r²SCAN and HSE06 on the channel's crystal in our DFT code (4 atoms): 11 s on 16 vCPUs (Intel Xeon).", "melt, quench and vibrations of the glass with PET-MAD, 6 runs (110 atoms): 1,026 to 2,282 s each on 4 vCPUs (AMD EPYC, Intel Xeon).", "r²SCAN relaxation of the glass in our DFT code, 6 runs (110 atoms): 289 to 811 s each on 16 vCPUs (AMD EPYC, Intel Xeon).", "levels of the glass in our DFT code, once with HSE06 and twice with dielectric-dependent PBE0, 6 runs (110 atoms): 410 to 953 s each on 16 vCPUs (AMD EPYC).", "melt and quench of the insulator on the channel with PET-MAD, 10 runs (289 atoms): 1,059 to 1,849 s each on 16 vCPUs (AMD EPYC, Intel Xeon).", "r²SCAN relaxation of the stack in our DFT code, 10 runs (379 atoms): 529 to 1,049 s each on 16 vCPUs (AMD EPYC, Intel Xeon)."]}